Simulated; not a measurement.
{"material": "amorphous SiO₂/largely crystalline HfO₂ with an oxide layer of 75% Gd and 25% Dy", "family": "dipole layers between amorphous silica and largely crystalline hafnia", "design": {"dopant": "Dy", "codopant": "Gd", "share": 75}, "added_cations_1e14_per_cm2": {"Dy": 1.81, "Gd": 5.44}, "method": "Learned potentials made this structure. NEP89 quenched the two films, and PET-MAD relaxed them, and then, with every mass set to 25 u, melted the middle of the stack at 5000 K, held it at 3200 K for 4.5 ps, cooled it to 1400 K in 9 ps and then to 100 K, and relaxed it. r²SCAN in VASP at 420 eV (PAW, Γ point, dipole correction) then relaxed it for up to 12 steps, towards 0.12 eV/Å. Atoms tagged 0 stayed where the potentials put them, and those tagged 2 moved as one body. A threshold shift is the vacuum step of a blank, which is the same stack with a layer of HfO₂, less this stack's. The learned potential is poor for open 4f shells, so it melted Y in place of Dy, and only the DFT relaxation tells the two apart. There Dy is trivalent, with its 4f electrons held in the core, so their levels are left out of the gap. The learned potential is poor for open 4f shells, so it melted Y in place of Gd, and only the DFT relaxation tells the two apart. There Gd is trivalent, with its 4f electrons held in the core, so their levels are left out of the gap. Our DFT code has no PAW file of Eu, Gd or Yb with 4f in the core, so VASP calculated these cells. The undoped ones are our DFT code's.", "check_against_measurements": "This method missed its check: for six elements, differences between mean shifts were 0.32 V off, where 0.25 was allowed and predicting no change gives 0.44. That supports a large change's direction, and not its size. The other quantities are unchecked. Measured with Dy alone, in other stacks: about −0.25 V from a 1 nm cap, of which an unknown share reached the interface (Van Elshocht et al., Journal of Vacuum Science and Technology B 27, 209, 2009). Measured with Gd alone, in other stacks: about −0.35 V from a cap of unknown dose, though +0.11 V without the gate's silicon overlayer (Caraveo-Frescas et al., Applied Physics Letters, 2012).", "limits": "There is no silicon channel, gate metal or fixed charge, and the layer was put at the interface by hand. The potentials have no explicit long-range electrostatics. PET-MAD's energies favour large dipoles more than r²SCAN's do, so it probably exaggerates differences between layers. The slab's free faces can set its gap. The melt's height is fixed by an assumed volume for each oxide, which the added thickness mostly repeats.", "note": "This is one small glass. Its step scatters from glass to glass by 0.6 to 1.2 V, depending on the layer, so only the mean of many is a prediction. A state's shares are of its weight inside VASP's PAW spheres, and another division would give other shares.", "caution": "Some of these results are doubtful; see the notes after them.", "zero_of_the_shifts": "The blank only adds HfO₂ to HfO₂, which should shift nothing, yet its vacuum step lies 0.26 ± 0.05 V from that of the stack with no layer, for an unknown cause. So the zero of these shifts is unsure by about that much, and those from the blank were mostly more negative than the measured ones.", "threshold_shift_of_all_cells_V": {"mean": -0.475, "standard_error": 0.069, "cells": 128, "mean_from_the_stack_with_no_layer": -0.21}, "r2SCAN": {"vacuum_step_hafnia_less_silica_eV": -1.159, "slab_gap_eV": 4.02, "highest_filled_state_shares": {"O": 0.89, "Si": 0.0, "Hf": 0.01, "Gd": 0.09, "Dy": 0.0}, "lowest_empty_state_shares": {"O": 0.13, "Si": 0.0, "Hf": 0.86, "Gd": 0.0, "Dy": 0.0}, "threshold_shift_V": -0.517, "largest_force_left_eV_per_angstrom": 0.275, "dopants": {"Dy": {"effective_coordination_number": 5.26, "oxygen_bond_angstrom": 2.27, "share_of_its_oxygens_on_Si": 0.55, "share_of_its_oxygens_on_Hf": 0.45}, "Gd": {"effective_coordination_number": 4.71, "oxygen_bond_angstrom": 2.25, "share_of_its_oxygens_on_Si": 0.56, "share_of_its_oxygens_on_Hf": 0.44}}, "Si_O_Si_bridges": 40, "oxygens_on_one_Si": 16, "O_O_bonds": 0}, "structure_from_the_learned_potentials": {"cell_angstrom": [10.5, 10.5, 29.0], "elements": "O O O O Si O O Si Si Si O O Si O O O O Si Si O O O O O Si Si O Si O O O O O Si Si Si O Si Si Si Si O O O O O O Si O O O O O O O O O O Si Si Si O O Si O O Si O O O Si O O O Hf O O Hf O O O Hf O O Hf O Hf Hf O O O O Hf Hf Hf O O O Hf Hf O O O O O O O Hf Hf Hf Hf O O Hf Hf O O O O Hf O O Hf Hf O Hf O Hf O O O Hf O O O O O O Hf O O O O O O O O O O Gd Gd Gd O O Gd Gd Dy Gd O O O Dy O O", "tags": "01001011111001110110111010011010100000000111001001101010000100000110111021211212122221222112111221122222221111111222111112112112121212122222121111111111111111111111", "positions_angstrom": [[6.782, 2.084, 7.454], [1.01, 5.741, 10.376], [2.41, 1.189, 8.251], [6.141, 0.869, 5.214], [2.296, 8.809, 15.094], [6.708, 7.78, 6.483], [10.312, 5.921, 14.854], [8.869, 1.032, 11.894], [10.156, 5.158, 9.73], [9.389, 6.308, 13.599], [0.245, 3.671, 13.02], [4.824, 8.987, 5.335], [7.979, 6.825, 6.901], [4.046, 3.865, 10.223], [6.902, 7.568, 10.386], [5.104, 7.303, 12.155], [10.348, 5.186, 8.136], [2.457, 0.338, 9.659], [8.439, 7.515, 9.823], [9.706, 1.882, 7.857], [1.531, 0.307, 10.952], [8.394, 7.507, 14.079], [8.866, 6.002, 10.178], [5.014, 4.557, 7.651], [5.302, 0.952, 11.092], [10.426, 5.354, 6.521], [1.465, 5.712, 6.069], [9.425, 3.768, 12.146], [2.364, 9.297, 9.108], [2.702, 5.34, 8.346], [9.812, 3.799, 10.564], [10.083, 3.88, 5.964], [8.333, 2.54, 12.253], [9.359, 0.531, 8.691], [7.016, 2.098, 5.841], [4.957, 0.007, 5.942], [5.346, 5.989, 5.393], [6.513, 0.741, 8.311], [1.21, 9.049, 7.974], [5.143, 7.518, 6.002], [9.977, 2.309, 6.31], [9.37, 8.596, 10.47], [10.142, 0.813, 12.947], [8.57, 5.007, 12.93], [9.336, 6.486, 6.025], [7.905, 10.429, 8.33], [3.936, 0.482, 10.327], [2.366, 6.455, 7.22], [0.948, 1.643, 5.975], [8.018, 10.264, 12.327], [6.316, 1.083, 9.861], [7.331, 5.355, 7.09], [2.294, 5.732, 12.709], [8.602, 1.874, 5.501], [4.706, 6.303, 9.652], [1.222, 7.476, 7.765], [6.362, 3.542, 5.441], [3.753, 7.246, 6.866], [2.174, 0.802, 6.655], [5.768, 6.527, 10.871], [5.979, 4.816, 6.371], [10.334, 9.829, 8.25], [5.356, 10.391, 7.54], [4.13, 4.898, 8.968], [1.809, 9.721, 6.627], [1.824, 7.988, 11.445], [4.968, 3.923, 11.602], [3.577, 0.885, 5.835], [9.36, 0.906, 10.316], [6.2, 4.977, 11.229], [1.312, 6.487, 11.762], [8.545, 7.534, 8.22], [7.648, 5.518, 21.959], [9.3, 1.522, 20.14], [2.396, 6.637, 22.256], [2.321, 6.598, 20.049], [0.264, 4.187, 16.81], [9.398, 1.385, 22.257], [1.504, 1.827, 15.146], [7.646, 8.044, 21.767], [9.628, 9.205, 19.566], [4.146, 4.053, 23.356], [4.138, 2.797, 21.773], [5.896, 8.01, 23.719], [2.396, 1.388, 22.257], [1.947, 9.272, 19.07], [5.898, 6.636, 22.251], [4.145, 9.302, 23.354], [2.399, 5.203, 23.786], [0.576, 1.352, 18.122], [0.885, 9.284, 14.334], [0.643, 8.043, 21.77], [7.794, 8.07, 19.586], [10.48, 0.684, 14.966], [4.062, 2.618, 19.602], [5.899, 5.202, 23.779], [0.644, 2.794, 21.775], [4.373, 6.193, 17.714], [9.192, 0.213, 18.379], [5.897, 1.386, 22.256], [9.397, 2.758, 23.727], [2.394, 8.01, 23.725], [5.896, 10.45, 23.782], [2.397, 10.452, 23.783], [4.146, 0.271, 21.964], [7.646, 2.794, 21.772], [7.107, 4.244, 18.245], [0.681, 2.831, 19.556], [8.812, 3.588, 16.925], [2.336, 0.314, 18.014], [6.391, 5.764, 17.133], [7.637, 7.239, 17.681], [5.945, 1.826, 20.065], [0.646, 9.299, 23.354], [7.647, 9.298, 23.352], [9.397, 10.448, 23.784], [5.648, 5.799, 15.274], [4.933, 4.365, 19.688], [6.027, 6.989, 20.067], [0.884, 3.718, 14.925], [9.339, 6.818, 20.165], [7.647, 0.269, 21.965], [4.268, 6.16, 19.656], [7.675, 2.894, 19.669], [9.396, 8.007, 23.722], [0.655, 7.837, 19.611], [2.374, 1.513, 20.108], [7.648, 4.052, 23.352], [8.027, 5.144, 15.961], [9.396, 5.201, 23.781], [2.522, 9.922, 16.265], [0.647, 4.05, 23.359], [6.512, 9.968, 15.349], [5.895, 2.761, 23.724], [7.999, 1.83, 17.893], [0.647, 0.267, 21.964], [0.649, 5.516, 21.966], [2.395, 2.761, 23.729], [9.398, 6.635, 22.252], [4.138, 8.046, 21.77], [2.302, 3.858, 18.948], [4.146, 5.52, 21.964], [7.364, 9.823, 18.594], [0.36, 7.062, 17.789], [2.308, 7.318, 15.725], [10.353, 6.911, 12.438], [9.679, 9.962, 16.518], [4.65, 4.366, 13.107], [5.394, 10.289, 12.186], [0.154, 9.323, 11.947], [6.654, 4.126, 14.272], [3.668, 8.96, 11.804], [4.122, 1.318, 17.986], [6.54, 2.746, 15.797], [1.974, 5.619, 17.261], [6.723, 9.057, 13.535], [9.398, 7.54, 16.249], [6.174, 0.891, 16.839], [5.386, 2.373, 11.83], [9.498, 3.8, 19.034], [2.564, 4.622, 15.433], [3.683, 6.136, 14.252], [3.465, 8.687, 13.936], [9.446, 2.412, 15.373]]}, "structure_after_r2SCAN": {"cell_angstrom": [10.5, 10.5, 29.0], "elements": "O O O O Si O O Si Si Si O O Si O O O O Si Si O O O O O Si Si O Si O O O O O Si Si Si O Si Si Si Si O O O O O O Si O O O O O O O O O O Si Si Si O O Si O O Si O O O Si O O O Hf O O Hf O O O Hf O O Hf O Hf Hf O O O O Hf Hf Hf O O O Hf Hf O O O O O O O Hf Hf Hf Hf O O Hf Hf O O O O Hf O O Hf Hf O Hf O Hf O O O Hf O O O O O O Hf O O O O O O O O O O Gd Gd Gd O O Gd Gd Dy Gd O O O Dy O O", "tags": "01001011111001110110111010011010100000000111001001101010000100000110111021211212122221222112111221122222221111111222111112112112121212122222121111111111111111111111", "positions_angstrom": [[6.782, 2.084, 7.454], [1.037, 5.518, 10.367], [2.41, 1.189, 8.251], [6.141, 0.869, 5.214], [2.299, 8.746, 14.96], [6.708, 7.78, 6.483], [10.396, 5.821, 14.77], [8.87, 0.978, 11.897], [10.147, 5.072, 9.711], [9.484, 6.227, 13.519], [0.317, 3.624, 12.89], [4.824, 8.987, 5.335], [7.979, 6.825, 6.901], [4.052, 3.826, 10.192], [6.919, 7.481, 10.37], [5.215, 7.178, 12.204], [10.348, 5.186, 8.136], [2.449, 0.342, 9.652], [8.458, 7.484, 9.818], [9.706, 1.882, 7.857], [1.474, 0.31, 10.897], [8.494, 7.437, 13.973], [8.919, 5.986, 10.181], [5.014, 4.557, 7.651], [5.293, 0.887, 11.086], [10.426, 5.354, 6.521], [1.465, 5.712, 6.069], [9.457, 3.692, 12.076], [2.398, 9.304, 9.078], [2.702, 5.34, 8.346], [9.723, 3.702, 10.472], [10.083, 3.88, 5.964], [8.342, 2.492, 12.266], [9.359, 0.531, 8.691], [7.016, 2.098, 5.841], [4.957, 0.007, 5.942], [5.346, 5.989, 5.393], [6.513, 0.741, 8.311], [1.21, 9.049, 7.974], [5.143, 7.518, 6.002], [9.977, 2.309, 6.31], [9.339, 8.596, 10.462], [10.162, 0.77, 12.921], [8.641, 4.956, 12.839], [9.336, 6.486, 6.025], [7.905, 10.429, 8.33], [3.917, 0.474, 10.326], [2.366, 6.455, 7.22], [0.948, 1.643, 5.975], [8.01, 10.229, 12.352], [6.294, 1.079, 9.851], [7.331, 5.355, 7.09], [2.48, 5.763, 12.548], [8.602, 1.874, 5.501], [4.703, 6.279, 9.706], [1.222, 7.476, 7.765], [6.362, 3.542, 5.441], [3.753, 7.246, 6.866], [2.174, 0.802, 6.655], [5.828, 6.419, 10.892], [5.979, 4.816, 6.371], [10.334, 9.829, 8.25], [5.356, 10.391, 7.54], [4.13, 4.898, 8.968], [1.809, 9.721, 6.627], [1.804, 7.906, 11.201], [4.952, 3.841, 11.581], [3.577, 0.885, 5.835], [9.332, 0.884, 10.314], [6.231, 4.858, 11.203], [1.386, 6.41, 11.646], [8.545, 7.534, 8.22], [7.684, 5.444, 21.757], [9.35, 1.448, 19.969], [2.432, 6.563, 22.054], [2.354, 6.543, 19.852], [0.316, 4.067, 16.686], [9.434, 1.312, 22.055], [1.57, 1.757, 15.0], [7.682, 7.97, 21.565], [9.655, 9.128, 19.421], [4.182, 3.98, 23.154], [4.174, 2.723, 21.571], [5.933, 7.936, 23.517], [2.432, 1.314, 22.055], [1.958, 9.214, 18.887], [5.934, 6.562, 22.049], [4.182, 9.229, 23.152], [2.435, 5.129, 23.584], [0.594, 1.26, 17.942], [0.847, 9.181, 14.268], [0.679, 7.97, 21.568], [7.836, 7.994, 19.42], [10.537, 0.616, 14.909], [4.08, 2.566, 19.43], [5.936, 5.128, 23.578], [0.681, 2.72, 21.573], [4.462, 6.176, 17.544], [9.217, 0.138, 18.251], [5.934, 1.312, 22.054], [9.433, 2.685, 23.526], [2.43, 7.936, 23.523], [5.933, 10.376, 23.58], [2.434, 10.378, 23.582], [4.182, 0.197, 21.762], [7.682, 2.72, 21.57], [7.139, 4.173, 18.092], [0.699, 2.738, 19.375], [8.842, 3.498, 16.774], [2.367, 0.268, 17.864], [6.463, 5.706, 16.972], [7.696, 7.177, 17.526], [5.97, 1.776, 19.877], [0.682, 9.225, 23.152], [7.683, 9.224, 23.151], [9.434, 10.375, 23.582], [5.76, 5.786, 15.114], [4.91, 4.323, 19.466], [6.08, 6.916, 19.891], [0.949, 3.627, 14.817], [9.374, 6.743, 19.984], [7.684, 0.195, 21.764], [4.31, 6.138, 19.47], [7.704, 2.826, 19.49], [9.432, 7.933, 23.52], [0.688, 7.784, 19.441], [2.399, 1.43, 19.92], [7.684, 3.978, 23.15], [8.099, 5.078, 15.835], [9.432, 5.127, 23.58], [2.516, 9.882, 16.114], [0.684, 3.977, 23.157], [6.475, 9.811, 15.301], [5.932, 2.688, 23.522], [8.05, 1.751, 17.754], [0.684, 0.194, 21.762], [0.685, 5.442, 21.764], [2.432, 2.687, 23.527], [9.435, 6.561, 22.05], [4.174, 7.972, 21.568], [2.309, 3.754, 18.8], [4.182, 5.446, 21.763], [7.399, 9.754, 18.458], [0.371, 7.007, 17.642], [2.357, 7.269, 15.608], [10.459, 6.823, 12.372], [9.685, 9.884, 16.41], [4.651, 4.287, 13.083], [5.412, 10.167, 12.101], [0.189, 9.259, 11.929], [6.741, 4.039, 14.109], [3.727, 8.762, 11.602], [4.136, 1.265, 17.831], [6.679, 2.689, 15.692], [1.991, 5.552, 17.159], [6.721, 8.89, 13.473], [9.437, 7.517, 16.125], [6.185, 0.813, 16.741], [5.377, 2.299, 11.84], [9.523, 3.707, 18.871], [2.606, 4.56, 15.304], [3.754, 6.088, 14.196], [3.418, 8.645, 13.754], [9.51, 2.335, 15.242]]}, "notes_on_the_results": {"known_limit": "Where our DFT code holds a lanthanide's 4f shell in the core, it uses pslibrary's PAW files with an added f projector. That projector was set by agreement with VASP, so a repeat in VASP isn't wholly independent. "}, "run_times": ["melt and quench of 2 cells with the learned potential PET-MAD, 64 runs (164 atoms): 1,963 to 4,196 s each on 4 vCPUs (AMD EPYC, Intel Xeon).", "r²SCAN relaxation in VASP, 128 runs (164 atoms): 984 to 3,728 s each on 16 vCPUs (AMD EPYC, Intel Xeon).", "HSE06 single point in VASP, 4 runs (164 atoms): 1,331 to 1,927 s each on 16 vCPUs (AMD EPYC, Intel Xeon)."]}